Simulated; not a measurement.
{"formula": "Ag3Au8Zn2", "space_group": "Cmmm", "property": "electric field gradients and quadrupole couplings", "method": {"name": "r²SCAN", "program": "dft", "known_error": "These runs use's own PAW data, which differ from the ground state's."}, "notes": ["The gradients are for atoms at rest. Vzz is the tensor's principal value of largest size. A coupling is the size of eQVzz/h, for the isotope's tabulated quadrupole moment Q (Stone, IAEA, INDC(NDS)-0833, 2021). A site's number counts its element's sites in the structure's order.", "Spin–orbit coupling is left out, which can move the gradients at and beside Au. In our tests it moved some heavy elements' by next to nothing, and Bi's in Bi₂Se₃ by over half."], "caution": "Some of these results are doubtful; see the notes after them.", "structure": {"cell": {"a": 7.73, "b": 15.689, "c": 3.993}, "sites": [["Ag", "2a", 0, 0, 0], ["Ag", "4h", 0.2856, 0, 0.5], ["Au", "4j", 0, 0.1327, 0.5], ["Au", "4j", 0, 0.3534, 0.5], ["Au", "8p", 0.2444, 0.3653, 0], ["Zn", "4i", 0, 0.2453, 0]], "relaxed_in": "r²SCAN", "starting_structure": "a calculated one from the Alexandria database"}, "values": {"sites": {"Ag1": {"Vzz_1e21_V_per_m2": -4.03, "asymmetry": 0.24}, "Ag2": {"Vzz_1e21_V_per_m2": -5.96, "asymmetry": 0.04}, "Au1": {"Vzz_1e21_V_per_m2": 15.8, "asymmetry": 0.24, "Vzz_axis": "along b", "isotope": "197Au", "quadrupole_coupling_size_MHz": 209, "highest_NQR_line_MHz": 105}, "Au2": {"Vzz_1e21_V_per_m2": 17.6, "asymmetry": 0.27, "Vzz_axis": "along b", "isotope": "197Au", "quadrupole_coupling_size_MHz": 233, "highest_NQR_line_MHz": 118}, "Au3": {"Vzz_1e21_V_per_m2": 18.8, "asymmetry": 0.05, "Vzz_axis": "at 37° to its shortest bond (to Zn)", "isotope": "197Au", "quadrupole_coupling_size_MHz": 249, "highest_NQR_line_MHz": 125}, "Zn": {"Vzz_1e21_V_per_m2": -4.07, "asymmetry": 0.25, "isotope": "67Zn", "quadrupole_coupling_size_MHz": 12.0, "highest_NQR_line_MHz": 3.55}}}, "ground_state": {"method": "r²SCAN", "program": "dft", "energy_above_hull_meV_per_atom": 51, "magnetic_order": "none"}, "notes_on_the_results": {"notes": ["By Löwdin's projections in the DFT code, Au1's d orbitals hold 9.77 electrons, and dxy + dx²−y² − (dxz + dyz)/2 − dz² is −0.03, with z along the axis of Vzz; Au2's d orbitals hold 9.77 electrons, and dxy + dx²−y² − (dxz + dyz)/2 − dz² is −0.03, with z along the axis of Vzz; Au3's d orbitals hold 9.77 electrons, and dxy + dx²−y² − (dxz + dyz)/2 − dz² is −0.04, with z along the axis of Vzz. These counts move charge from anions to cations, so they compare only between sites with like neighbours, and to about 0.03 electron. A positive imbalance makes Vzz more positive, but uneven p orbitals, which aren't counted, often outweigh it.", "The gradient at Au1, Au2 and Au3 is less sure than the known error says. Those of linear gold(I) were 11 to 38% too small, and those of square-planar gold(III) up to 1.9 mm/s off, most of all where the measured one is near zero.", "At Ag1, Ag2 and Zn, a coarser mesh of k-points may change the gradient by up to a quarter, or by 0.04 × 10²¹ V/m² where it is small.", "The remaining notes are on the crystal's structure and ground state.", "The crystal's relaxation began in space group P2/m with 13 atoms in the primitive cell, and ended within 0.03 Å of the higher symmetry of space group Cmmm."]}, "run_times": {"this_property": ["r²SCAN single point with electric field gradients (13 atoms, 768 k-points): 44 s on 16 vCPUs (Intel Xeon).", "r²SCAN single point with electric field gradients on a coarser k-mesh as a check (13 atoms, 420 k-points): 1.8 min on 4 vCPUs (Intel Xeon).", "r²SCAN single point (13 atoms, 360 k-points): 24 s on 16 vCPUs (Intel Xeon).", "Together these used 25 vCPU-minutes."]}}